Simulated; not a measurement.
{"formula": "Sr2ScVO6", "space_group": "Fm-3m", "property": "spin–orbit splittings at the band edges", "method": {"name": "r²SCAN with spin–orbit coupling", "program": "dft", "known_error": "In our tests on 11 semiconductors with no atom heavier than tellurium, r²SCAN's split-off energies were typically 5% under the measured ones (in Carrier and Wei, arXiv:cond-mat/0403409), while its gaps are usually too narrow, and its spin splittings have had only one test against measurement (Sakano et al., arXiv:1205.3005)."}, "notes": ["The bands, and so the gap, were made self-consistent with spin–orbit coupling, with no atom moved.", "The crystal has an inversion, which with time reversal keeps every level twofold, so no band's spins are split.", "The remaining notes are on the crystal's structure and ground state.", "The gap in r²SCAN is typically 20 to 30% too narrow, by our tests."], "values": {"r²SCAN_gap_without_the_coupling_eV": 1.61, "r²SCAN_gap_with_the_coupling_eV": 1.61, "valence_top_at": "Γ", "conduction_bottom_at": "X", "valence_split_off_energy_eV": 0.018, "valence_spin_splitting_meV": 0, "valence_spin_splitting_coefficient_α_eV_Å": 0, "conduction_spin_splitting_meV": 0, "conduction_spin_splitting_coefficient_α_eV_Å": 0}, "structure": {"cell": {"a": 7.877}, "sites": [["Sr", "8c", 0.25, 0.25, 0.25], ["Sc", "4a", 0, 0, 0], ["V", "4b", 0.5, 0.5, 0.5], ["O", "24e", 0.2624, 0, 0]], "relaxed_in": "r²SCAN", "starting_structure": "a calculated one from the Alexandria database"}, "ground_state": {"method": "r²SCAN", "program": "dft", "energy_above_hull_meV_per_atom": 66, "magnetic_order": "none"}, "notes_on_the_results": {"notes": ["Without the coupling, the valence edge at Γ is a threefold level. With it, the edge there is fourfold, counting spins, and a twofold level lies 18 meV lower, which is the split-off energy.", "Without the coupling, the conduction edge isn't a threefold level that lies clear of the other bands, so it gets no split-off energy."]}, "run_times": {"this_property": ["r²SCAN+SOC single point with band energies (10 atoms, 4×4×4 k-mesh, with a search for the band edges over many further k-points): 6 s on 16 vCPUs (AMD EPYC)."]}}